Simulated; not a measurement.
{"formula": "ScWMn4", "space_group": "F-43m", "property": "relaxed structure and formation energy", "method": {"name": "r²SCAN", "program": "dft", "known_error": "On magnetic metals in our tests, it missed measured formation enthalpies by 0.08 eV per atom and volumes by 2% on average. Its competing phases and elements may have used any of our builds. Put on one zero, their energies agreed within 0.13 meV per atom in nine of ten, but about one magnetic run in fifty ended in another state."}, "notes": ["A learned potential took the relaxation's first steps, and DFT finished it. No distortion of lower symmetry was looked for, except any that an order of spins or orbitals brings, so the crystal may be unstable against one.", "The values with spin–orbit coupling rest on a further run, with no atom moved and the spins started along c. All the others leave it out.", "The hull is built from a list of measured and predicted phases of these elements, in the same method. Most of those were relaxed by a learned potential and then loosely by DFT, which in a few left the potential's cell as it was.", "In our tests the cohesive energies of 22 transition metals missed by 0.4 eV per atom on average, and a compound carries its elements' errors in proportion.", "The states at the Fermi level are averaged over about 0.1 eV.", "The formation energy is relative to hcp Sc (ferromagnetic in r²SCAN, unlike the real metal; the moments lower that metal by about 40 meV per Sc atom), bcc W and antiferromagnetic δ-Mn (lower in r²SCAN than its usual form).", "Our list of phases has no other structure of this formula, so none was compared.", "r²SCAN can give a metal moments that are too large, or that the real one lacks, and can choose the wrong order.", "r²SCAN's large moments on Mn made several metals' volumes over 5% too large in our tests."], "caution": "Some of these results are doubtful; see the notes after them.", "values": {"formation_energy_eV_per_atom": 0.083, "energy_above_hull_meV_per_atom": 162, "cohesive_energy_eV_per_atom": 4.07, "band_gap_eV": 0.0, "states_at_fermi_level_per_eV_per_atom": 0.94, "unenhanced_sommerfeld_coefficient_mJ_per_K2_per_mol_of_atoms": 2.21, "density_g_per_cm3": 8.41, "volume_Å3_per_atom": 14.76, "magnetic_order": "antiferromagnetic", "kind_of_order_is_decided_in_this_method": true, "net_moment_μB_per_formula_unit": 0.0, "formation_energy_with_spin_orbit_eV_per_atom": 0.087, "band_gap_with_spin_orbit_eV": 0.0, "states_at_fermi_level_with_spin_orbit_per_eV_per_atom": 0.92, "dimensions_of_bonding": 3, "is_polar": false, "nearest_neighbours_Å": {"Mn–Mn": 2.5, "Sc–Mn": 2.93, "W–Mn": 2.93}, "neighbours": {"Sc": "12 Mn at 2.93 Å and 4 W at 3.06 Å", "W": "12 Mn at 2.93 Å and 4 Sc at 3.06 Å", "Mn": "6 Mn (3 at 2.50 and 3 at 2.51 Å), 3 W at 2.93 Å and 3 Sc at 2.93 Å [icosahedron]"}, "lowest_mixture_of_other_formulas": [{"formula": "Sc6Mn23", "space_group": "Fm-3m", "share_of_atoms": 0.806, "formation_energy_eV_per_atom": -0.098, "structure_is_by_analogy": true}, {"formula": "W", "share_of_atoms": 0.167}, {"formula": "Mn", "share_of_atoms": 0.028}], "energy_above_that_mixture_meV_per_atom": 162}, "structure": {"cell": {"a": 7.075}, "sites": [["Sc", "4a", 0, 0, 0], ["W", "4c", 0.25, 0.25, 0.25], ["Mn", "16e", 0.6247, 0.6247, 0.6247]], "relaxed_in": "r²SCAN", "before_relaxation": {"source": "a calculated one from the Alexandria database", "space_group": "F-43m", "cell": {"a": 6.819}, "sites": [["Sc", "4a", 0, 0, 0], ["W", "4c", 0.25, 0.25, 0.25], ["Mn", "16e", 0.625, 0.625, 0.625]]}}, "notes_on_the_results": {"notes": ["In its magnetic order, a distortion strains the crystal by up to 1.6% and shifts atoms by up to 0.04 Å, which is averaged out in the structure that is given."]}, "run_times": {"relaxation_and_ground_state": ["The learned potential PET-OMat, first guess at the structure, which DFT may not use (6 atoms): 15 s on 4 vCPUs (AMD EPYC).", "r²SCAN single point, 3 runs (6 atoms, spin-polarised): from 12 s (5×5×5 k-mesh) to 21 s (8×8×8 k-mesh, light settings) on 4 vCPUs (AMD EPYC), summing to 51 s.", "r²SCAN relaxation (6 atoms, 8×8×8 k-mesh, spin-polarised, 6 steps): 16 s on 4 vCPUs (AMD EPYC).", "r²SCAN relaxation, 5 runs (spin-polarised): from 17 s (6 atoms, 8×8×8 k-mesh, 7 steps) to 41 s (12 atoms, 256 k-points, 7 steps) on 16 vCPUs (AMD EPYC), summing to 2.1 min.", "r²SCAN single point, 17 runs: from 6 s (6 atoms, 8×8×8 k-mesh, light settings) to 46 s (12 atoms, 256 k-points, spin-polarised, light settings) on 4 vCPUs, summing to 5.1 min.", "r²SCAN single point, 7 runs (12 atoms, spin-polarised): from 12 s (256 k-points, light settings) to 24 s (500 k-points) on 16 vCPUs (AMD EPYC), summing to 1.9 min.", "r²SCAN single point with band energies (12 atoms, 500 k-points, bands at 215 k-points, spin-polarised): 58 s on 16 vCPUs (AMD EPYC).", "r²SCAN single point with density of states (12 atoms, 108 k-points, 864-point k-mesh for the density of states, spin-polarised): 18 s on 16 vCPUs (AMD EPYC).", "r²SCAN+SOC single point with density of states (12 atoms, 108 k-points, 864-point k-mesh for the density of states): 52 s on 16 vCPUs (AMD EPYC).", "Together these used 2.1 vCPU-hours."]}}